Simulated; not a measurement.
{"formula": "NiAu2(CN)8·8H2O", "space_group": "P-1", "property": "band gap and magnetic moments under pressure", "method": {"name": "r²SCAN+rVV10, from cells of slightly less and more volume with the shape and atoms relaxed, at 0 K", "program": "dft", "known_error": "In our tests of r²SCAN on nine mostly stiff crystals without moments, the gap's dE/d ln V was on average 1.0 eV from the measured one and its dE/dP 7 meV per GPa, though a soft crystal's error per GPa can be many times that, and those tests say nothing of a magnet's slopes."}, "notes": ["Its molecules, chains or layers are only weakly bound to one another, so the modulus, and any slope per GPa, is rough.", "The slopes leave out spin–orbit coupling, which can change them.", "The remaining notes are on the crystal's structure and ground state.", "Without a U, the gap in r²SCAN+rVV10 of a compound with moments on an open d shell can be several times too narrow.", "r²SCAN+rVV10 can choose the wrong magnetic order, or give one to a crystal that really has none."], "caution": "The crystal's structure or ground state is in some doubt; see the notes after the results.", "values": {"gap_slope_with_pressure_meV_per_GPa": -75.4, "gap_slope_with_log_volume_eV": 1.3, "least_direct_gap_slope_with_log_volume_eV": 1.3, "log_moment_slope_with_log_volume": -0.03, "hydrostatic_bulk_modulus_GPa": 17.3}, "structure": {"cell": {"a": 6.369, "b": 8.307, "c": 10.041, "alpha": 93.4, "beta": 105.9, "gamma": 99.17}, "sites": [["Ni", "1a", 0, 0, 0], ["Au", "1f", 0.5, 0, 0.5], ["Au", "1g", 0, 0.5, 0.5], ["C", "2i", 0.0104, 0.4245, 0.6856], ["C", "2i", 0.0995, 0.7302, 0.5902], ["C", "2i", 0.3162, 0.0037, 0.3047], ["C", "2i", 0.4517, 0.224, 0.5504], ["O", "2i", 0.0144, 0.2491, 0.0331], ["O", "2i", 0.2611, 0.0282, 0.9162], ["O", "2i", 0.3971, 0.445, 0.1645], ["O", "2i", 0.4156, 0.703, 0.0024], ["N", "2i", 0.0218, 0.3827, 0.7944], ["N", "2i", 0.1555, 0.8637, 0.6429], ["N", "2i", 0.2115, 0.0056, 0.1915], ["N", "2i", 0.4265, 0.3544, 0.5809], ["H", "2i", 0.0173, 0.2975, 0.9458], ["H", "2i", 0.1475, 0.3135, 0.1025], ["H", "2i", 0.2271, -0.0043, 0.8168], ["H", "2i", 0.2681, 0.7322, 0.9741], ["H", "2i", 0.3803, 0.126, 0.9416], ["H", "2i", 0.4042, 0.6173, 0.0649], ["H", "2i", 0.4716, 0.4919, 0.2602], ["H", "2i", 0.4981, 0.3896, 0.1272]], "relaxed_in": "r²SCAN+rVV10", "starting_structure": "a measured one from the Crystallography Open Database"}, "ground_state": {"method": "r²SCAN+rVV10", "program": "dft", "energy_above_hull_meV_per_atom": 294, "band_gap_eV": 2.83, "band_gap_with_spin_orbit_eV": 2.84, "magnetic_order": "ferromagnetic", "kind_of_order_is_decided_in_this_method": false}, "notes_on_the_results": {"notes": ["With 2% less and more volume (steps of 0.02 in ln V), and the shape and atoms relaxed, in the same magnetic order, the pressure changes by +0.36 and −0.33 GPa, which is a bulk modulus of 17.3 GPa. Each 1% of volume changes a by 0.64%, b by 0.26% and c by 0.30%, and the angles too.", "The r²SCAN+rVV10 gap changes by −25 meV when squeezed and by +27 meV when stretched, so dE/d ln V is 1.30 eV and dE/dP is −75.4 meV per GPa.", "The gap stays direct, so the least direct gap has nearly the same slope.", "The integral of the spin density's size, which is 0.05 μB per atom, changes by +0.05% when squeezed and by −0.06% when stretched, so d ln m/d ln V is −0.03. The net moment doesn't change.", "The remaining notes are on the crystal's structure and ground state.", "Its volume ends 6% smaller than in the measured structure from which it began. The calculation leaves out thermal and zero-point expansion.", "The magnetic order is undecided, since the lowest states are too close to rank with confidence.", "The gap depends on the order: in r²SCAN+rVV10 and on the same k-points, another state, with opposed spins and no net moment, has a gap that is 0.05 eV wider."]}, "run_times": {"this_property": ["r²SCAN+rVV10 relaxation in a fixed cell, 11 runs (43 atoms, 90 k-points, spin-polarised): from 61 s (3 steps) to 2.0 min (5 steps) on 16 vCPUs (AMD EPYC), summing to 16 min.", "r²SCAN+rVV10 single point with band energies, 3 runs (43 atoms, 90 k-points, bands at 81 k-points, spin-polarised): 63 to 84 s each on 16 vCPUs (AMD EPYC), summing to 3.6 min.", "Together these used 5.2 vCPU-hours."]}}